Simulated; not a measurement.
{"formula": "NaLa(SeO3)2", "space_group": "P2_1/c", "property": "relaxed structure and formation energy", "method": {"name": "r²SCAN", "program": "dft", "known_error": "On oxides and halides in our tests, it missed measured formation enthalpies by 0.07 eV per atom and volumes by 1% on average. Its competing phases and elements may have used any of our builds. Put on one zero, their energies agreed within 0.13 meV per atom in nine of ten, but about one magnetic run in fifty ended in another state."}, "notes": ["A learned potential took the relaxation's first steps, and DFT finished it. No distortion of lower symmetry was looked for, except any that an order of spins or orbitals brings, so the crystal may be unstable against one.", "The hull is built from a list of measured and predicted phases of these elements, in the same method. Most of those were relaxed by a learned potential and then loosely by DFT, which in a few left the potential's cell as it was.", "A label such as Se1 counts that element's sites, in the structure's order.", "The formation energy is relative to bcc Na, double hcp La, trigonal Se and O₂ molecules.", "Our list of phases has no other structure of this formula, so none was compared.", "The gap in r²SCAN is typically 20 to 30% too narrow, by our tests."], "values": {"formation_energy_eV_per_atom": -1.911, "energy_above_hull_meV_per_atom": 0, "cohesive_energy_eV_per_atom": 4.62, "band_gap_eV": 4.09, "gap_is_direct": false, "least_direct_gap_eV": 4.12, "density_g_per_cm3": 4.69, "volume_Å3_per_atom": 14.71, "magnetic_order": "none", "dimensions_of_bonding": 3, "is_polar": false, "nearest_neighbours_Å": {"Se–O": 1.69, "Na–O": 2.3, "La–O": 2.47}, "neighbours": {"Na": "6 O (5 at 2.30 to 2.50 and 1 at 3.07 Å) [1 more O at 3.17 Å]", "La": "10 O at 2.47 to 2.86 Å", "Se1 and Se2": "3 O at 1.69 to 1.73 Å [SeO₃ trigonal pyramid]", "O1": "1 Se at 1.69 Å, 2 Na at 2.40 and 3.07 Å and 1 La at 2.47 Å", "O2": "1 Se at 1.70 Å, 1 Na at 2.30 Å and 1 La at 2.55 Å", "O3, O4 and O6": "1 Se at 1.70 to 1.73 Å, 1 Na at 2.47 to 2.50 Å and 2 La at 2.60 to 2.72 Å", "O5": "1 Se at 1.69 Å and 2 La at 2.52 and 2.86 Å"}, "shortest_distances_of_other_pairs_Å": {"Na–Se": 3.25, "Na–La": 3.6}, "lowest_mixture_of_other_formulas": [{"formula": "La2(SeO3)3", "space_group": "Pnma", "share_of_atoms": 0.7, "formation_energy_eV_per_atom": -2.044, "structure_is_from": "the Materials Project"}, {"formula": "Na2SeO3", "space_group": "P2_1/c", "share_of_atoms": 0.3, "formation_energy_eV_per_atom": -1.573, "structure_is_from": "the Materials Project"}], "energy_above_that_mixture_meV_per_atom": -8}, "measured": ["Measured at an unlisted temperature: a = 6.696 Å, b = 6.761 Å, c = 13.557 Å and β = 107.44° (Morris et al., Acta Crystallographica C, 1990; COD 9007840). The relaxed volume is 0.5% larger. In the measured cell, the relaxed fractional coordinates put every atom within 0.07 Å of its measured place.", "Measured: volume 14.64 Å³/atom (diffraction)."], "structure": {"cell": {"a": 6.683, "b": 6.773, "c": 13.619, "beta": 107.32}, "sites": [["Na", "4e", 0.0791, 0.1715, 0.3831], ["La", "4e", 0.4934, 0.6182, 0.836], ["Se", "4e", 0.0336, 0.1657, 0.1389], ["Se", "4e", 0.3765, 0.6476, 0.5688], ["O", "4e", 0.1241, 0.6612, 0.8332], ["O", "4e", 0.135, 0.2092, 0.5568], ["O", "4e", 0.2486, 0.1751, 0.2449], ["O", "4e", 0.3034, 0.7188, 0.1605], ["O", "4e", 0.4553, 0.515, 0.3544], ["O", "4e", 0.4678, 0.1829, 0.464]], "relaxed_in": "r²SCAN", "before_relaxation": {"source": "a measured one from the Crystallography Open Database", "space_group": "P2_1/c", "cell": {"a": 6.696, "b": 6.761, "c": 13.557, "beta": 107.44}, "sites": [["Na", "4e", 0.0741, 0.1692, 0.3835], ["La", "4e", 0.4923, 0.6195, 0.8362], ["Se", "4e", 0.0344, 0.1649, 0.1388], ["Se", "4e", 0.3785, 0.6478, 0.5688], ["O", "4e", 0.1201, 0.6671, 0.8295], ["O", "4e", 0.1337, 0.2063, 0.558], ["O", "4e", 0.2489, 0.1694, 0.2435], ["O", "4e", 0.3054, 0.7195, 0.1597], ["O", "4e", 0.4539, 0.5132, 0.3545], ["O", "4e", 0.4694, 0.1813, 0.4662]]}}, "notes_on_the_results": {"notes": ["Through its 6 O, Na shares a face with 1 La, edges with 2 La and 1 Se, and corners with 2 Na (Na–O–Na 124°), 2 La and 4 Se. Through its 10 O, La shares faces with 1 Na and 2 La, edges with 2 Na, 1 La and 3 Se, and corners with 2 Na and 4 Se. Through its 3 O, Se1 shares edges with 1 Na and 1 La, and corners with 2 Na and 2 La. Through its 3 O, Se2 shares edges with 2 La, and corners with 2 Na and 2 La.", "The relaxed crystal is itself among the listed phases, one from the Materials Project, and the Materials Project or the COD lists a sample in its space group.", "No moments survive from a start with parallel spins.", "The band gap is indirect, from a point near k = (0.25, 0, −0.6) to Γ. The least direct gap lies at Γ. Here k is in the reciprocal axes of the conventional cell."]}, "run_times": {"relaxation_and_ground_state": ["The learned potential PET-MAD, first guess at the structure, which DFT may not use (40 atoms): 20 s on 4 vCPUs (Intel Xeon).", "r²SCAN single point (40 atoms, 24 k-points, spin-polarised): 49 s on 16 vCPUs (Intel Xeon).", "r²SCAN single point (40 atoms, 72 k-points): 65 s on 4 vCPUs (Intel Xeon 6975P-C).", "r²SCAN relaxation (40 atoms, 24 k-points, 6 steps): 16 s on 16 vCPUs (AMD EPYC).", "r²SCAN single point with band energies (40 atoms, 24 k-points, bands at 56 k-points): 3 s on one H100 GPU.", "r²SCAN single point with band energies, 2 runs (40 atoms, 24 k-points): 25 s (bands at 10 k-points) and 33 s (bands at 21 k-points) on 4 vCPUs.", "Together these used 27 vCPU-minutes and 3 s of an H100."]}}